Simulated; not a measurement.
{"material": "amorphous Sn₇₃W₁₉In₈ oxide", "family": "amorphous oxide semiconductors", "design": {"base": "Sn", "second": "W", "second_percent": 19, "third": "In", "third_percent": 8, "fourth": null, "fourth_percent": 0}, "nominal_atomic_percent": {"In": 2.54, "O": 68.25, "Sn": 23.17, "W": 6.03}, "method": "One cell of this glass, which learned potentials quenched from the melt and DFT then relaxed. One cell's values scatter about the glass's. Springs kept the hot anions from pairing. So fast a quench leaves more disorder than a real glass has, and the composition may really crystallise or unmix. VASP then calculated the cells in r²SCAN+rVV10 at one k-point, without spin. A cell counts as relaxed if no force is over 0.15 eV/Å. A learned potential proposes how the ions follow a strain or a field, and directions in which it slides are pinned. That can leave one cell's modulus a fifth too high. The moduli are Voigt's averages, an upper bound. Neighbours are counted within 1.32 times the cation's usual distance to its three nearest anions, and their means are over the cations. The mean bond length averages each kind of bond's median. The formation energy is from the elements' crystals and molecules, whose runs had their own cutoff and k-meshes, with no correction. The electrons' responses are plain r²SCAN's. ε∞ is from our DFT code, by perturbation theory on a 3×3×3 mesh, with the cells as VASP had relaxed them. The ions' part of κ is VASP's, with Born charges from a finite field at one k-point. The spectrum is VASP's, of independent electrons on a 3×3×3 mesh, with the empty bands raised by HSE06's shift. Tauc's line is fitted where α is 30,000 to 200,000 per cm, and no gap is given where it ends well below the cells' lowest transitions. The index is at 633 nm, from our DFT code's ε∞, with that spectrum's dispersion.", "check_against_measurements": {"summary": "Against measurements on dense films and bulk glasses of oxides and oxynitrides, this method's mean error, and its root-mean-square error in a change, were: density 1% low and 5% (45 cases); Young's modulus 18% low and 21% (29 cases); index 1% high and 3% (34 cases); dielectric constant κ 3% low and 37% (76 cases); Tauc gap 13% low and 23% (31 cases, and 1 with no value). Over amorphous materials of all sorts, they were 1% high and 2% for 50 bond lengths, and 1% high and 13% for 53 coordination numbers. No formation energy or thermal conductivity was compared. Those cases had ε∞ from VASP's finite field at one k-point, so the index and κ with our DFT code's ε∞ haven't been compared with measurements.", "properties": {"density": {"bar": "met", "least_change_taken_as_resolved": "12%"}, "Young's modulus": {"bar": "missed, with an error in a change of 21% (23% among films), against a bar of 11% and 64% for predicting no change", "least_change_taken_as_resolved": "26%"}, "refractive index": {"bar": "missed, with an error in a change of 4.1% among films, against a bar of 3.5% and 19% for predicting no change", "least_change_taken_as_resolved": "7%"}, "dielectric constant κ": {"bar": "missed, with an error in a change of 37% (45% among films), against a bar of 15% and 90% for predicting no change", "least_change_taken_as_resolved": "57%"}, "mean bond length": {"bar": "missed, with an error in a change of 2.7% among films, against a bar of 2% and 22% for predicting no change", "least_change_taken_as_resolved": "4%"}, "mean coordination number": {"bar": "missed, with an error in a change of 13% (15% among films), against a bar of 10% and 69% for predicting no change", "least_change_taken_as_resolved": "17%"}}}, "atoms_in_the_cell": {"In": 2, "O": 67, "Sn": 23, "W": 6}, "density_g_per_cm3": 6.28, "youngs_modulus_gpa": 79.638, "mean_coordination": 5.419, "mean_bond_length_angstrom": 2.025, "formation_energy_ev_per_atom": -1.809, "static_dielectric_constant": 11.327, "refractive_index": 2.031, "bulk_modulus_gpa": 72.498, "shear_modulus_gpa": 30.236, "electronic_dielectric_constant": 3.941, "hse06_gap_between_levels_at_gamma_ev": 2.856, "failures": [], "structure_from_the_learned_potential": {"cubic_cell_side_angstrom": 11.095, "positions_angstrom": {"In": [[5.961, 7.45, 6.253], [4.479, 9.577, 8.733]], "O": [[3.314, 9.95, 10.594], [0.764, 11.095, 4.376], [3.539, 7.757, 9.046], [8.363, 9.496, 5.701], [7.571, 1.516, 1.88], [7.649, 3.814, 3.547], [3.759, 5.136, 10.604], [5.685, 0.015, 0.731], [4.313, 2.772, 6.709], [2.592, 3.938, 8.249], [2.786, 2.325, 2.109], [5.043, 2.828, 4.012], [4.814, 4.921, 2.229], [9.078, 9.905, 8.685], [4.455, 8.288, 5.039], [4.812, 2.706, 0.034], [6.216, 6.731, 4.113], [3.26, 7.296, 3.014], [8.329, 7.344, 10.042], [7.377, 1.601, 9.958], [8.189, 9.978, 0.559], [5.492, 6.15, 7.952], [10.304, 4.335, 3.156], [6.658, 0.182, 4.444], [9.396, 2.126, 4.561], [8.861, 3.656, 0.624], [1.295, 1.144, 7.146], [2.336, 4.839, 1.777], [10.763, 1.861, 2.02], [4.908, 0.583, 9.169], [9.344, 1.128, 6.888], [1.882, 7.631, 0.65], [0.612, 10.7, 9.806], [9.812, 4.875, 9.462], [8.977, 6.615, 3.196], [5.658, 9.528, 6.928], [10.967, 10.026, 6.895], [10.423, 8.732, 10.807], [7.895, 7.097, 7.125], [6.911, 1.954, 6.1], [3.55, 5.032, 4.928], [10.769, 8.512, 2.513], [4.943, 10.11, 3.114], [2.49, 9.801, 7.812], [7.197, 8.837, 2.807], [10.861, 7.484, 8.002], [3.444, 0.313, 5.507], [1.966, 2.778, 4.56], [8.328, 3.565, 7.724], [2.614, 1.537, 10.471], [6.454, 4.721, 6.081], [1.006, 3.665, 10.694], [0.925, 6.042, 4.319], [10.04, 7.647, 5.12], [10.329, 2.016, 9.263], [7.303, 4.652, 9.811], [10.457, 6.186, 0.841], [1.59, 6.214, 9.178], [1.599, 10.956, 1.548], [0.321, 3.695, 7.064], [9.506, 5.009, 5.69], [7.272, 6.197, 1.205], [6.491, 9.335, 9.611], [8.999, 10.663, 3.384], [1.674, 8.454, 5.699], [2.808, 6.492, 6.889], [4.977, 7.678, 1.048]], "Sn": [[9.048, 2.722, 2.495], [8.674, 5.626, 0.014], [8.742, 3.052, 9.753], [9.579, 8.456, 6.93], [6.691, 5.3, 2.804], [2.223, 2.841, 6.576], [1.715, 7.913, 7.879], [10.686, 0.375, 8.243], [2.798, 3.412, 0.291], [1.218, 1.334, 3.053], [7.359, 5.337, 7.937], [3.348, 3.899, 3.339], [5.013, 10.339, 5.169], [5.186, 8.129, 2.961], [9.032, 8.663, 3.687], [1.719, 10.485, 6.002], [6.999, 10.814, 2.382], [9.643, 3.08, 6.314], [8.5, 0.377, 5.204], [0.635, 4.5, 8.988], [2.719, 6.907, 4.906], [3.51, 6.385, 1.151], [3.604, 5.769, 8.669]], "W": [[5.711, 1.267, 10.576], [10.25, 5.751, 4.218], [0.123, 7.794, 0.936], [1.994, 11.043, 10.906], [8.161, 9.141, 10.107], [5.706, 3.126, 5.647]]}}, "structure_relaxed_by_dft": {"cubic_cell_side_angstrom": 11.073, "positions_angstrom": {"In": [[5.963, 7.501, 6.257], [4.476, 9.594, 8.707]], "O": [[3.346, 9.925, 10.596], [0.748, 0.0, 4.369], [3.587, 7.754, 9.012], [8.324, 9.45, 5.677], [7.57, 1.525, 1.836], [7.614, 3.785, 3.538], [3.754, 5.127, 10.588], [5.665, 0.022, 0.72], [4.324, 2.752, 6.725], [2.604, 3.937, 8.253], [2.796, 2.307, 2.11], [5.018, 2.76, 4.013], [4.834, 4.939, 2.274], [9.068, 9.883, 8.656], [4.41, 8.299, 5.061], [4.784, 2.72, 0.03], [6.187, 6.772, 4.145], [3.238, 7.273, 3.025], [8.284, 7.324, 9.998], [7.353, 1.612, 9.914], [8.185, 9.982, 0.552], [5.491, 6.111, 7.881], [10.264, 4.362, 3.131], [6.653, 0.163, 4.38], [9.374, 2.111, 4.531], [8.839, 3.652, 0.602], [1.29, 1.137, 7.141], [2.34, 4.82, 1.79], [10.757, 1.888, 2.009], [4.876, 0.621, 9.13], [9.352, 1.099, 6.865], [1.872, 7.609, 0.65], [0.623, 10.607, 9.774], [9.787, 4.875, 9.42], [8.847, 6.578, 3.262], [5.668, 9.575, 6.9], [10.949, 9.987, 6.872], [10.36, 8.691, 10.775], [7.902, 7.078, 7.095], [6.907, 1.865, 6.108], [3.558, 5.007, 4.94], [10.702, 8.446, 2.509], [4.875, 10.112, 3.096], [2.501, 9.794, 7.794], [7.155, 8.825, 2.761], [10.856, 7.428, 7.961], [3.419, 0.346, 5.489], [1.939, 2.785, 4.564], [8.335, 3.526, 7.693], [2.548, 1.531, 10.469], [6.5, 4.649, 6.034], [0.982, 3.696, 10.681], [0.929, 6.01, 4.352], [10.053, 7.644, 5.084], [10.316, 1.966, 9.284], [7.27, 4.631, 9.749], [10.394, 6.155, 0.843], [1.604, 6.239, 9.213], [1.561, 10.9, 1.554], [0.334, 3.683, 7.058], [9.501, 4.989, 5.696], [7.23, 6.184, 1.188], [6.476, 9.343, 9.582], [9.001, 10.627, 3.369], [1.677, 8.435, 5.693], [2.765, 6.443, 6.894], [4.956, 7.688, 1.046]], "Sn": [[9.032, 2.737, 2.472], [8.614, 5.606, 11.057], [8.743, 3.037, 9.718], [9.573, 8.423, 6.904], [6.728, 5.347, 2.851], [2.233, 2.831, 6.577], [1.725, 7.909, 7.876], [10.677, 0.352, 8.232], [2.774, 3.405, 0.292], [1.219, 1.328, 3.045], [7.363, 5.305, 7.871], [3.367, 3.88, 3.342], [4.987, 10.354, 5.137], [5.138, 8.139, 2.963], [8.968, 8.631, 3.674], [1.713, 10.459, 5.986], [7.0, 10.8, 2.328], [9.653, 3.047, 6.287], [8.477, 0.365, 5.185], [0.643, 4.537, 8.967], [2.72, 6.88, 4.922], [3.519, 6.365, 1.159], [3.621, 5.771, 8.659]], "W": [[5.69, 1.286, 10.546], [10.226, 5.754, 4.231], [0.105, 7.753, 0.924], [1.988, 10.985, 10.892], [8.149, 9.127, 10.08], [5.715, 3.062, 5.637]]}}, "run_times": ["r²SCAN response to a field in our DFT code, 4 runs (98 to 103 atoms): 29 to 32 s each on one H100."]}